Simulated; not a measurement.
{"formula": "CeZn3As3", "space_group": "Ama2", "property": "relaxed structure and formation energy", "method": {"name": "r²SCAN", "program": "dft", "known_error": "On compounds other than oxides and halides in our tests, it missed measured formation enthalpies by 0.06 eV per atom and volumes by 1.6% on average. Its competing phases and elements may have used any of our builds. Put on one zero, their energies agreed within 0.13 meV per atom in nine of ten, but about one magnetic run in fifty ended in another state."}, "notes": ["A learned potential took the relaxation's first steps, and DFT finished it. No distortion of lower symmetry was looked for, except any that an order of spins or orbitals brings, so the crystal may be unstable against one.", "The hull is built from a list of measured and predicted phases of these elements, in the same method. Most of those were relaxed by a learned potential and then loosely by DFT, which in a few left the potential's cell as it was.", "A label such as Zn1 counts that element's sites, in the structure's order.", "The formation energy is relative to fcc Ce, hcp Zn and black As (not its usual form).", "r²SCAN leaves the 4f electron of trivalent Ce at the Fermi level, which can make an insulator a metal. A partly filled 4f shell has several states in r²SCAN, and a calculation can end in one that is up to 0.1 eV per atom above the lowest.", "Its gap is called direct or indirect in the zone of the magnetic cell, which is twice as large as the crystal's primitive cell and folds its bands.", "In our tests on intermetallic compounds and pnictides of trivalent Ce, HSE06 narrowed the gap in over a third, and widened it in most others. So the gap in r²SCAN can be too wide as well as too narrow.", "r²SCAN can choose the wrong magnetic order, or give one to a crystal that really has none.", "The moment on Ce is the spin alone, without the orbital moment, which opposes the spin and is usually larger."], "caution": "Some of these results are doubtful; see the notes after them.", "values": {"formation_energy_eV_per_atom": -0.694, "energy_above_hull_meV_per_atom": 0, "cohesive_energy_eV_per_atom": 3.12, "band_gap_eV": 0.51, "gap_is_direct": false, "least_direct_gap_eV": 0.52, "density_g_per_cm3": 6.04, "volume_Å3_per_atom": 22.05, "magnetic_order": "antiferromagnetic", "kind_of_order_is_decided_in_this_method": false, "net_moment_μB_per_formula_unit": 0.0, "dimensions_of_bonding": 3, "is_polar": true, "nearest_neighbours_Å": {"Zn–As": 2.39, "Ce–As": 3.0}, "neighbours": {"Ce": "6 As (2 at 3.00 and 4 at 3.02 Å) [CeAs₆ octahedron]", "Zn1": "3 As (1 at 2.39, 1 at 2.40 and 1 at 2.43 Å) and 2 Zn at 3.15 Å [ZnAs₃ trigonal plane]", "Zn2": "4 As at 2.49 to 2.57 Å and 1 Zn at 3.15 Å [ZnAs₄ tetrahedron, angles 104 to 121°]", "As1": "5 Zn at 2.39 to 2.49 Å", "As2": "3 Zn (1 at 2.54, 1 at 2.56 and 1 at 2.57 Å) and 3 Ce (1 at 3.00 and 2 at 3.02 Å)"}, "shortest_distances_of_other_pairs_Å": {"Ce–Zn": 3.59}, "lowest_mixture_of_other_formulas": [{"formula": "Zn3As2", "space_group": "I4_1/acd", "share_of_atoms": 0.714, "formation_energy_eV_per_atom": -0.221, "structure_is_from": "the Materials Project"}, {"formula": "CeAs", "space_group": "Fm-3m", "share_of_atoms": 0.286, "formation_energy_eV_per_atom": -1.752, "structure_is_from": "the Materials Project"}], "energy_above_that_mixture_meV_per_atom": -36}, "structure": {"cell": {"a": 20.51, "b": 7.232, "c": 4.162}, "sites": [["Ce", "4a", 0, 0, 0], ["Zn", "4b", 0.25, 0.1947, 0.4159], ["Zn", "8c", 0.1306, 0.3318, 0.0058], ["As", "4b", 0.25, 0.3635, 0.9107], ["As", "8c", 0.0884, 0.166, 0.5026]], "relaxed_in": "r²SCAN", "before_relaxation": {"source": "a calculated one, made by putting other elements into a structure from the Materials Project or the Crystallography Open Database and relaxing it with the learned potential PET-OMat", "space_group": "Ama2", "cell": {"a": 20.458, "b": 7.31, "c": 4.206}, "sites": [["Ce", "4a", 0, 0, 0], ["Zn", "4b", 0.25, 0.1937, 0.4035], ["Zn", "8c", 0.1287, 0.3321, 0.0068], ["As", "4b", 0.25, 0.3629, 0.8974], ["As", "8c", 0.086, 0.1664, 0.5022]]}}, "notes_on_the_results": {"notes": ["Through its 6 As, Ce shares edges with 6 Ce and 6 Zn, and corners with 6 Zn. Through its 3 As, Zn1 shares corners with 12 Zn (Zn–As–Zn 79 to 121°). Through its 4 As, Zn2 shares edges with 3 Ce, and corners with 3 Ce and 10 Zn (Zn–As–Zn 79 to 159°).", "Another structure of this formula, one built by analogy with a form of CeZn₃P₃, in space group P6_3/mmc, lies 2 meV per atom above the crystal, which counts as a tie, and has nearly the same volume.", "The relaxed crystal is itself among the listed phases, one built by analogy with a form of NdZn₃As₃.", "The magnetic order is undecided, since the lowest states are too close to rank with confidence.", "The gap depends on the order: in r²SCAN and on the same k-points, another state, with a net moment of 1.0 μB per formula unit, has a gap that is 0.08 eV narrower."]}, "run_times": {"relaxation_and_ground_state": ["The learned potential PET-MAD, first guess at the structure, which DFT may not use (14 atoms): 11 s on 4 vCPUs (AMD EPYC).", "r²SCAN single point, 7 runs: from 9 s (14 atoms, 36 k-points, light settings) to 59 s (14 atoms, 72 k-points, spin-polarised, light settings) on 4 vCPUs, summing to 4.1 min.", "r²SCAN single point, 10 runs (spin-polarised): from 13 s (28 atoms, 24 k-points, light settings) to 3.8 min (56 atoms, 48 k-points) on 16 vCPUs, summing to 10 min.", "r²SCAN relaxation (14 atoms, 60 k-points, spin-polarised, 6 steps): 33 s on 16 vCPUs (Intel Xeon).", "r²SCAN single point (28 atoms, 18 k-points, spin-polarised, light settings): 2.3 min on 4 vCPUs (Intel Xeon).", "r²SCAN single point with band energies, 2 runs (28 atoms, 96 k-points, spin-polarised): 96 s (bands at 26 k-points) and 2.8 min (bands at 66 k-points) on 16 vCPUs (Intel Xeon).", "Together these used 4.5 vCPU-hours."]}}